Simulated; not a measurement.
{"formula": "Na3GdMn3O3(AsO4)3", "space_group": "P6_3/m", "property": "orbital make-up of the electronic states", "method": {"name": "r²SCAN+U (U = 1.7 eV on Mn), with Löwdin's projections of the states", "program": "our DFT code", "known_error": "In our tests on eleven compounds of Cr to Ni, VASP's U, which acts on other orbitals than our DFT code's, gave the d states 1 to 9 points more of the valence edge, in one made the lowest empty state another band's, and moved the d states' centre up by up to 0.4 eV and the anion's p down by up to 0.6 in the five where those were compared, while another choice of orbitals often changes a share by 10 to 60% of itself."}, "notes": ["Our DFT code projects the states on free atoms' orbitals, made orthogonal by Löwdin's method, and our own script averages over energy, so counts and shares are approximate.", "A shell's centre is the mean energy of the middle 80% of its filled states, over all its element's atoms, and its marks are the means around their 10% and 90% points. Its count includes its share of the bonds, so a formally empty shell has one too.", "What a shell has below the lowest energy that is counted, as in the 2s bands of N, O and F, is left out, so its count can be short.", "r²SCAN puts Gd's filled 4f states about 3 eV too high, and its empty ones too low.", "Energies are from the valence-band top, and states are counted down to −12 eV, or −17 for As 4s. A shell may have gaps between its marks, so its centre is a mean and needn't be a level. Weight in a distant band can pull a mark far out, and the centre too.", "The U lowers the filled states of the shell that it acts on and raises the empty ones, so these figures depend on its size.", "The shares of the highest filled and the lowest empty state are means over any states that are degenerate with them. Those within 0.3 eV can differ, since a flatter band nearby can outweigh that state.", "The rest of the states lies in shells that aren't named, such as most elements' outer s, or in no orbital, as between the atoms. Most metals' empty p shells aren't projected on, so their neighbours' counts and shares take in part of that weight.", "The d shell of Gd is wide enough to take in part of the neighbours' states, so its weight in the filled states can be too high.", "These states are calculated without spin–orbit coupling, which would split Gd 4f.", "The remaining notes are on the crystal's structure and ground state.", "In our tests on oxides, the gap in r²SCAN with a U missed measured ones by 0.5 eV on average, and was about as often too wide as too narrow.", "r²SCAN+U can choose the wrong magnetic order, or give one to a crystal that really has none."], "caution": "The crystal's structure or ground state is in some doubt; see the notes after the results.", "values": {"filled_shells": {"Gd 5d": {"electrons_per_atom": 1.1, "centre_eV": -4.33, "lower_mark_eV": -7.4, "upper_mark_eV": -1.9}, "Gd 4f": {"electrons_per_atom": 7.0, "centre_eV": -4.07, "lower_mark_eV": -4.4, "upper_mark_eV": -3.7}, "Mn 3d": {"electrons_per_atom": 4.9, "centre_eV": -3.63, "lower_mark_eV": -5.9, "upper_mark_eV": -0.9}, "As 4s": {"electrons_per_atom": 0.5, "centre_eV": -9.73, "lower_mark_eV": -10.0, "upper_mark_eV": -7.9}, "As 4p": {"electrons_per_atom": 1.2, "centre_eV": -6.07, "lower_mark_eV": -7.0, "upper_mark_eV": -3.6}, "O 2p": {"electrons_per_atom": 5.0, "centre_eV": -3.68, "lower_mark_eV": -6.8, "upper_mark_eV": -1.8}}, "shares_within_0.3_eV_of_the_valence_band_top_percent": {"O 2p": 49, "Mn 3d": 46, "As 4p": 1, "the rest": 4}, "shares_within_0.3_eV_of_the_conduction_band_bottom_percent": {"Mn 3d": 52, "O 2p": 35, "Gd 5d": 2, "As 4p": 1, "As 4s": 1, "the rest": 9}, "shares_of_the_highest_filled_state_percent": {"O 2p": 52, "Mn 3d": 45, "the rest": 2}, "shares_of_the_lowest_empty_state_percent": {"Mn 3d": 53, "O 2p": 34, "As 4s": 1, "As 4p": 1, "Gd 5d": 1, "the rest": 10}, "other_spins_edge_below_the_valence_band_top_eV": 1.43, "other_spins_edge_above_the_conduction_band_bottom_eV": 1.39, "top_and_bottom_have_opposite_spins": false}, "structure": {"cell": {"a": 11.101, "c": 5.994}, "sites": [["Na", "6h", 0.1031, 0.2635, 0.25], ["Gd", "2c", "1/3", "2/3", 0.25], ["Mn", "6g", 0.5, 0, 0], ["As", "6h", 0.3999, 0.2134, 0.25], ["O", "6h", 0.0876, 0.614, 0.25], ["O", "6h", 0.23, 0.1536, 0.25], ["O", "6h", 0.416, 0.0698, 0.25], ["O", "12i", 0.1764, 0.4847, 0.5196]], "relaxed_in": "r²SCAN+U (U = 1.7 eV on Mn)", "starting_structure": "a measured one from the Crystallography Open Database"}, "ground_state": {"method": "r²SCAN+U", "program": "our DFT code", "energy_above_hull_meV_per_atom": 0, "magnetic_order": "ferromagnetic"}, "notes_on_the_results": {"notes": ["The remaining notes are on the crystal's structure and ground state.", "The electrons with a U may settle in several states, and this is the lowest that a search found in this cell."]}, "run_times": {"this_property": ["Our DFT code, r²SCAN+U single point with density of states (50 atoms, 45 k-points, 360-point k-mesh for the density of states, spin-polarised): 4.7 min on 16 vCPUs (AMD EPYC)."]}}